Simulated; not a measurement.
{"formula": "LuTiO3", "space_group": "Cc", "property": "surface energy and band edges", "of": {"face": "(2 0 -1)", "terminations": ["half a plane of O, with half a plane of O at 0.70 Å and O at 0.84 Å beneath it as cut", "half a plane of O, with Lu at 0.32 Å, TiO2 (out of TiO3) at 0.65 Å and Lu at 0.96 Å beneath it as cut"]}, "method": {"name": "r²SCAN+U (U = 1.4 eV on Ti) on a slab", "program": "dft"}, "notes": ["The cut isn't flat, but goes round some atoms.", "The cut breaks 15.6 Lu–O (2.19 to 2.52 Å), 5.2 Ti–O (1.95 to 2.20 Å) and 2.6 Ti–Ti (2.98 Å) bonds per nm², for the two new faces together.", "The slab's two sides differ, so its energy and stress are their means, and any pair of numbers is in the order of the terminations.", "In the slab, the orbitals that have a U started from the crystal's own filling. The free atoms were slightly shaken. The outer ions' other fillings weren't searched, and one may lie lower.", "The slab is bare and stoichiometric. A learned potential (PET-OMat) chose its cut and starting positions, from which r²SCAN+U relaxed it, with its middle held.", "The remaining notes are on the crystal's structure and ground state.", "r²SCAN+U can choose the wrong magnetic order, or give one to a crystal that really has none.", "A U can give moments to a compound with one d electron that really has none, as it does the metal SrVO₃, and VO₂, whose ions really pair."], "caution": "Some of these results are doubtful; see the notes after them.", "values": {"mean_surface_energy_J_per_m2": null, "ionisation_energy_eV": null, "electron_affinity_eV": null}, "structure": {"cell": {"a": 10.385, "b": 5.989, "c": 11.792, "beta": 90.39}, "sites": [["Lu", "4a", 0, 0.0035, 0], ["Lu", "4a", 0.1619, 0.4967, 0.4563], ["Lu", "4a", 0.328, 0.0053, 0.0021], ["Ti", "4a", 0.1852, 0.1874, 0.7325], ["Ti", "4a", 0.3307, 0.384, 0.2326], ["Ti", "4a", 0.4721, 0.1896, 0.7332], ["O", "4a", 0.0061, 0.0061, 0.7134], ["O", "4a", 0.0082, 0.347, 0.0707], ["O", "4a", 0.1553, 0.4873, 0.2599], ["O", "4a", 0.1634, 0.1467, 0.9023], ["O", "4a", 0.1647, 0.1937, 0.561], ["O", "4a", 0.317, 0.357, 0.0684], ["O", "4a", 0.3311, 0.0185, 0.2086], ["O", "4a", 0.346, 0.3199, 0.3925], ["O", "4a", 0.4795, 0.1804, 0.8968]], "relaxed_in": "r²SCAN+U (U = 1.4 eV on Ti)", "starting_structure": "a guess, made by putting other elements into another crystal's structure, and relaxing or resizing it with learned potentials", "slab": {"atoms": 90, "thickness_A": 14.3, "surface_cell": {"a": 5.99, "b": 13.2, "gamma": 76.9}}}, "ground_state": {"method": "r²SCAN+U", "program": "dft", "energy_above_hull_meV_per_atom": 10, "magnetic_order": "ferromagnetic", "kind_of_order_is_decided_in_this_method": false}, "notes_on_the_results": {"notes": ["Those differ slightly, which adds to the error of any difference between the runs, and can by itself fail a check.", "The slab, or the cell that it's set against, may not have kept the crystal's state of spins and orbitals, since the slab has under a quarter of that cell's gap. So its figures are unreliable, and none is given as a value.", "The remaining notes are on the crystal's structure and ground state.", "Learned potentials relaxed some other structures of this formula and put them higher, and DFT didn't calculate them, so one may still be lower.", "The magnetic order is undecided, since the lowest states are too close to rank with confidence."], "on_the_method": {"known_error": "None applies, since it gives no value."}}, "run_times": {"this_property": ["The learned potential PET-OMat, first guess at the structure, which DFT may not use (30 atoms): 10 s on 4 vCPUs (AMD EPYC).", "The learned potential PET-OMat, screening and relaxations of candidate slabs, 9 runs: from 10 s (at most 96 atoms) to 7.4 min (at most 96 atoms, 11 faces) on 16 vCPUs (AMD EPYC), summing to 23 min.", "r²SCAN+U single point, 16 runs (spin-polarised): from 48 s (30 atoms, 75 k-points) to 30 min (180 atoms, 9 k-points, cell with vacuum) on 16 vCPUs (Intel Xeon), summing to 2.8 h.", "r²SCAN+U single point, 4 runs (spin-polarised, cell with vacuum): from 14 min (90 atoms, 50 k-points) to 2.7 h (180 atoms, 30 k-points) on 32 vCPUs (Intel Xeon), summing to 6.8 h.", "r²SCAN+U single point, 4 runs (spin-polarised, cell with vacuum): from 84 min to 2.6 h (both of those: 150 atoms, 15 k-points) on 32 vCPUs (Intel Xeon), summing to 8.3 h.", "r²SCAN+U single point (60 atoms, 25 k-points, spin-polarised, cell with vacuum): 54 min on 16 vCPUs (Intel Xeon).", "r²SCAN+U relaxation in a fixed cell, 5 runs (spin-polarised): from 4.8 min (30 atoms, 108 k-points, 6 steps) to 69 min (120 atoms, 6 k-points, cell with vacuum, 28 steps) on 16 vCPUs (Intel Xeon), summing to 2.2 h.", "r²SCAN+U relaxation in a fixed cell, 3 runs (spin-polarised, cell with vacuum): from 22 min (90 atoms, 8 k-points, 17 steps) to 45 min (180 atoms, 6 k-points, 9 steps) on 32 vCPUs (Intel Xeon), summing to 96 min.", "r²SCAN+U single point with band energies, 3 runs (spin-polarised): from 28 s (30 atoms, 24 k-points, bands at 1 k-point) to 17 min (180 atoms, 9 k-points, bands at 14 k-points, cell with vacuum) on 16 vCPUs, summing to 18 min.", "r²SCAN+U single point, out of memory (150 atoms, 50 k-points, spin-polarised, cell with vacuum): 31 s on 32 vCPUs (Intel Xeon).", "HSE06 single point with band energies (30 atoms, 24 k-points, bands at 3 k-points, spin-polarised): 2.2 min on 16 vCPUs (AMD EPYC).", "Together these used 643 vCPU-hours.", "These runs were for 8 cuts of its faces together."]}}